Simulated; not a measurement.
{"formula": "Zn4TeSe2S", "space_group": "I-42m", "property": "Raman spectrum", "method": {"name": "harmonic modes at Γ, from force constants, Born charges and Raman tensors by perturbation theory in r²SCAN, with Placzek's formula for a powder's areas at 532 nm and 300 K, off resonance", "program": "The DFT code, with our own scripts for the modes, their symmetries and their areas", "known_error": "In our tests on 40 insulators, half of 110 measured Raman lines were met within 1.4%, and nine in ten within 7%; the line of largest area was the one that is measured strongest in 8 of 10 crystals (whose spectra we took from memory), and no efficiency was set against a measured one."}, "notes": ["Strongest means of largest area. Widths aren't calculated, and a narrow line may stand taller.", "Only a few kinds of bond are examined in naming a mode's motion, so it may also stretch others.", "The values leave out spin–orbit coupling.", "The remaining notes are on the crystal's structure and ground state.", "The gap in r²SCAN is typically 20 to 30% too narrow, by our tests.", "With spin–orbit coupling a gap in r²SCAN is usually too narrow, so it needn't be nearer the real one than the gap without."], "caution": "Some of these results are doubtful; see the notes after them.", "values": {"lines_allowed_by_symmetry": 14, "strongest_line_cm-1": 179, "strongest_line_percent_of_area": 56, "strongest_line_efficiency_1e-9_per_cm_per_sr": 240, "total_efficiency_1e-9_per_cm_per_sr": 430, "lines": [{"frequency_cm-1": 71, "symmetry": "E", "area_percent_of_strongest": 2, "kinetic_energy_and_motion": "Zn 58%, Te 23%, Se 17%"}, {"frequency_cm-1": 88, "symmetry": "E", "area_percent_of_strongest": 13, "kinetic_energy_and_motion": "Zn 76%, Se 16%"}, {"frequency_cm-1": 94, "symmetry": "B1", "area_percent_of_strongest": 3, "kinetic_energy_and_motion": "Zn 64%, Se 36%"}, {"frequency_cm-1": 96, "symmetry": "B2", "area_percent_of_strongest": "<1", "kinetic_energy_and_motion": "Zn 58%, Te 33%"}, {"frequency_cm-1": 175, "symmetry": "E", "area_percent_of_strongest": 4, "kinetic_energy_and_motion": "Te 42%, Zn 31%, Se 24%"}, {"frequency_cm-1": 179, "symmetry": "A1", "area_percent_of_strongest": 100, "kinetic_energy_and_motion": "Zn 100%"}, {"frequency_cm-1": 182, "symmetry": "B2", "area_percent_of_strongest": "<1", "kinetic_energy_and_motion": "Zn 49%, Te 45%"}, {"frequency_cm-1": 197, "symmetry": "B2", "area_percent_of_strongest": "<1", "kinetic_energy_and_motion": "Se 64%, Zn 35%; stretches Zn–Se"}, {"frequency_cm-1": 198, "symmetry": "A1", "area_percent_of_strongest": 2, "kinetic_energy_and_motion": "Zn 100%"}, {"frequency_cm-1": 199, "symmetry": "E", "area_percent_of_strongest": 3, "kinetic_energy_and_motion": "Se 55%, Zn 41%; stretches Zn–Se"}, {"frequency_cm-1": 201, "symmetry": "E", "area_percent_of_strongest": 17, "kinetic_energy_and_motion": "Se 58%, Zn 33%; stretches Zn–Se"}, {"frequency_cm-1": 205, "symmetry": "B1", "area_percent_of_strongest": 15, "kinetic_energy_and_motion": "Se 64%, Zn 36%; stretches Zn–Se"}, {"frequency_cm-1": 290, "symmetry": "E", "area_percent_of_strongest": 12, "kinetic_energy_and_motion": "S 82%, Zn 15%; stretches Zn–S"}, {"frequency_cm-1": 291, "symmetry": "B2", "area_percent_of_strongest": 5, "kinetic_energy_and_motion": "S 87%; stretches Zn–S"}], "optical_modes_by_where_symmetry_allows_them": {"Raman": "2A1 + 2B1", "Raman and infrared": "4B2 + 6E", "neither Raman nor infrared": "A2"}, "mean_electronic_permittivity": 6.58}, "structure": {"cell": {"a": 5.711, "c": 11.396}, "sites": [["Zn", "8i", 0.2302, 0.2302, 0.3737], ["Te", "2a", 0, 0, 0], ["Se", "4d", 0, 0.5, 0.25], ["S", "2b", 0, 0, 0.5]], "relaxed_in": "r²SCAN", "starting_structure": "a calculated one from the Alexandria database"}, "ground_state": {"method": "r²SCAN", "program": "dft", "energy_above_hull_meV_per_atom": 22, "magnetic_order": "none"}, "notes_on_the_results": {"notes": ["In the vibration at 179 cm⁻¹, with the largest move of an atom taken as 0.1 Å, the first-order changes of length include +0.06 Å for Zn–S (2.35 Å long) and −0.10 Å for Zn–Te (2.61 Å long).", "With a least direct gap of only 1.88 eV in r²SCAN, the Raman strengths are rough, and in our test a gap of 1.2 eV gave ZnO the wrong strongest line. They grow fast as a gap narrows, so any error in the gap shows in them, and a laser of 2.33 eV that is near the real gap, or above it, gives other strengths, by resonance.", "Polar modes are given at their transverse frequencies, with only the Raman area that is scattered within about 15 cm⁻¹ of those. Their longitudinal and oblique waves scatter at other frequencies, up to 312 cm⁻¹, and are left out of the lines, the total and the shares.", "A separate calculation of its harmonic spectrum, by frozen waves, found no imaginary mode at its own wavevectors."]}, "run_times": {"this_property": ["r²SCAN DFPT Γ-point phonons, permittivity and Born charges with their ground state (8 atoms, 75 k-points, 7×7×7 k-mesh for the density and further k-points of its own for the field's response): 44 s on 16 vCPUs (AMD EPYC).", "r²SCAN DFPT Raman tensors and χ⁽²⁾ with their ground state (8 atoms, 4×4×4 k-mesh, 9×9×9 k-mesh for the density and further k-points of its own for the field's response): 3.1 min on 16 vCPUs (AMD EPYC).", "Together these used 62 vCPU-minutes."]}}